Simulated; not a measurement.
{"formula": "Na2BeGeO4", "space_group": "P2_1/c", "property": "electronic permittivity and Born charges", "method": {"name": "HSE06 perturbation theory, with the ions held, on the structure from r²SCAN", "program": "dft", "known_error": "In our tests of HSE06 on 19 crystals without moments, the electronic permittivity was typically 2% from the measured one, and at worst 35% too low."}, "notes": ["The indices and the reflectance, at normal incidence, hold well below the gap and above the vibrations, and the polarisability is by Clausius and Mossotti's relation. A single permittivity is a mean over directions, and the single index and the reflectance follow from the mean electronic permittivity. The principal indices are listed lowest first, and the birefringence is their spread.", "Tensors have x along a and y in the plane of a and b, and a Born tensor is that of the atom at its site's listed position, with a row for each direction of the field. An element's sites are numbered in the structure's order.", "The structure's stability wasn't tested in HSE06.", "The remaining notes are on the crystal's structure and ground state.", "The gap in r²SCAN is typically 20 to 30% too narrow, by our tests."], "values": {"electronic_permittivity": 2.62, "refractive_index": 1.62, "principal_refractive_indices": [1.613, 1.623, 1.625], "birefringence": 0.012, "reflectance_below_the_gap": 0.056, "electronic_polarisability_Å3_per_formula_unit": 7.63, "electronic_permittivity_tensor": [[2.61, 0, -0.02], [0, 2.63, 0], [-0.02, 0, 2.63]], "born_charges_e": [{"site": "Na1", "mean": 1.05, "tensor": [[1.07, 0, 0.01], [-0.06, 1.03, 0.02], [-0.04, 0.01, 1.04]]}, {"site": "Na2", "mean": 1.09, "tensor": [[1.12, 0.01, 0], [0.03, 1.07, -0.09], [0, -0.01, 1.08]]}, {"site": "Be", "mean": 1.89, "tensor": [[1.82, 0.12, -0.13], [-0.32, 1.88, 0.18], [0.21, 0.19, 1.97]]}, {"site": "Ge", "mean": 2.98, "tensor": [[3.02, -0.05, 0.05], [0.08, 3.0, -0.05], [-0.08, -0.02, 2.92]]}, {"site": "O1", "mean": -1.66, "tensor": [[-2.08, 0.16, -0.13], [0.15, -1.46, 0.02], [-0.1, 0.03, -1.44]]}, {"site": "O2", "mean": -1.75, "tensor": [[-1.68, -0.34, 0.12], [-0.49, -2.19, 0.21], [0.12, 0.23, -1.37]]}, {"site": "O3", "mean": -1.74, "tensor": [[-1.68, 0.07, -0.35], [-0.02, -1.35, -0.06], [-0.49, -0.06, -2.18]]}, {"site": "O4", "mean": -1.86, "tensor": [[-1.59, 0.45, 0.43], [0.38, -1.99, -0.2], [0.38, -0.2, -2.01]]}]}, "structure": {"cell": {"a": 7.221, "b": 4.996, "c": 10.088, "beta": 90.29}, "sites": [["Na", "4e", 0.0009, 0.2096, 0.3906], ["Na", "4e", 0.2606, 0.6844, 0.3627], ["Be", "4e", 0.4995, 0.6566, 0.0871], ["Ge", "4e", 0.279, 0.1557, 0.1601], ["O", "4e", 0.0517, 0.2379, 0.1222], ["O", "4e", 0.3123, 0.6882, 0.6269], ["O", "4e", 0.3142, 0.218, 0.3306], ["O", "4e", 0.4545, 0.171, 0.5747]], "relaxed_in": "r²SCAN", "starting_structure": "a calculated one from the Materials Project"}, "ground_state": {"method": "r²SCAN", "program": "dft", "energy_above_hull_meV_per_atom": 0, "magnetic_order": "none"}, "run_times": {"this_property": ["HSE06 single point (32 atoms, 8 k-points): 15 s on 16 vCPUs (AMD EPYC).", "HSE06 DFPT permittivity and Born charges with their ground state (32 atoms, 8 k-points, further k-points of its own for the field's response): 1.7 min on 16 vCPUs (AMD EPYC).", "Together these used 31 vCPU-minutes."]}}